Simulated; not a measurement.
{"formula": "Y5Zn4In", "space_group": "P4/mmm", "property": "electric field gradients and quadrupole couplings", "method": {"name": "r²SCAN", "program": "dft", "known_error": "In our tests on 74 crystals, 83 quadrupole couplings of various elements lay typically 10% from the measured ones, and within 25% four times in five, though small ones can be far off."}, "notes": ["The gradients are for atoms at rest. Vzz is the tensor's principal value of largest size. A coupling is the size of eQVzz/h, for the isotope's tabulated quadrupole moment Q (Stone, IAEA, INDC(NDS)-0833, 2021). A site's number counts its element's sites in the structure's order.", "Spin–orbit coupling is left out, which can move the gradients at and beside In. In our tests it moved some heavy elements' by next to nothing, and Bi's in Bi₂Se₃ by over half."], "values": {"sites": {"Y1": {"Vzz_1e21_V_per_m2": 0.33, "asymmetry": 0.0}, "Y2": {"Vzz_1e21_V_per_m2": 1.35, "asymmetry": 0.0}, "Y3": {"Vzz_1e21_V_per_m2": -0.16, "asymmetry": 0.0}, "Zn1": {"Vzz_1e21_V_per_m2": -0.16, "asymmetry": 0.0, "isotope": "67Zn", "quadrupole_coupling_size_MHz": 0.459, "highest_NQR_line_MHz": 0.138}, "Zn2": {"Vzz_1e21_V_per_m2": 1.21, "asymmetry": 0.0, "isotope": "67Zn", "quadrupole_coupling_size_MHz": 3.58, "highest_NQR_line_MHz": 1.07}, "In": {"Vzz_1e21_V_per_m2": -7.66, "asymmetry": 0.0, "Vzz_axis": "along c", "isotope": "115In", "quadrupole_coupling_size_MHz": 143, "highest_NQR_line_MHz": 23.8}}}, "structure": {"cell": {"a": 3.582, "c": 18.237}, "sites": [["Y", "1a", 0, 0, 0], ["Y", "2g", 0, 0, 0.1942], ["Y", "2g", 0, 0, 0.3875], ["Zn", "2h", 0.5, 0.5, 0.0982], ["Zn", "2h", 0.5, 0.5, 0.2896], ["In", "1d", 0.5, 0.5, 0.5]], "relaxed_in": "r²SCAN", "starting_structure": "a calculated one from the Alexandria database"}, "ground_state": {"method": "r²SCAN", "program": "dft", "energy_above_hull_meV_per_atom": 9, "magnetic_order": "none"}, "notes_on_the_results": {"notes": ["By Löwdin's projections, In's p orbital along the axis of Vzz holds 0.97 electrons, and the two across it 0.78 each on average. These counts move charge from anions to cations, so they compare only between sites with like neighbours, and to about 0.03 electron. In our tests an imbalance of under 0.2 electron followed the gradient poorly.", "At Y1, Y2, Y3, Zn1 and Zn2, a coarser mesh of k-points may change the gradient by up to a quarter, or by 0.04 × 10²¹ V/m² where it is small."]}, "run_times": {"this_property": ["r²SCAN single point with electric field gradients (10 atoms, 1,734 k-points): 15 s on 16 vCPUs (AMD EPYC).", "r²SCAN single point with electric field gradients (10 atoms, 784 k-points): 33 s on 4 vCPUs (AMD EPYC).", "r²SCAN single point (10 atoms, 392 k-points): 32 s on 4 vCPUs (AMD EPYC).", "Together these used 8.3 vCPU-minutes."]}}